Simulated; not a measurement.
{"formula": "Pb0.743Sr0.257Te", "space_group": "Fm-3m", "property": "random alloy", "of": {"alloy": "Pb1-xSrxTe", "x": 0.257}, "method": {"name": "r²SCAN+rVV10 on a special quasirandom cell of 70 atoms, at 0 K and without the entropy of mixing; the gap is HSE06's without spin–orbit coupling, self-consistent on one k-point, plus what a dense mesh adds in the end members, and with degenerate band edges averaged", "program": "The DFT code, and icet 4.0 for the arrangement", "known_error": "In our tests on seven alloys with a gap and no moments, whose interaction parameters were between 0 and 0.25 eV, those lay 0.03 eV from measured or fitted values on average, usually above."}, "notes": ["The distances are means over each shared site's 6 nearest atoms.", "Our list of phases has no other structure of this formula, so none was compared."], "values": {"band_gap_eV": null, "end_members_gaps_in_this_structure_eV": {"PbTe": 1.15, "SrTe": 2.44}, "mixing_energy_meV_per_atom": 12.2, "interaction_parameter_eV_per_shared_site": 0.127, "formation_energy_eV_per_atom": -0.876, "density_g_per_cm3": 7.21, "volume_Å3_per_atom": 35.04, "volume_above_vegards_law_percent": 0.4, "mean_nearest_neighbour_distances_Å": {"Pb–Te": 3.26, "Sr–Te": 3.3}}, "structure": {"cell": {"a": 6.544}, "sites": [[{"Pb": 0.743, "Sr": 0.257}, "4a", 0, 0, 0], ["Te", "4b", 0.5, 0.5, 0.5]], "relaxed_in": "r²SCAN+rVV10", "starting_structure": "one between the relaxed PbTe and SrTe, both begun in the structure of PbTe, which is a measured one from the Crystallography Open Database"}, "ground_state": {"method": "r²SCAN+rVV10", "program": "dft", "energy_above_hull_meV_per_atom": 12}, "notes_on_the_results": {"notes": ["Its gap in HSE06 has no value. Taken as they stand, this cell's levels give 1.82 eV, but that is 0.3 eV above the line between the end members' gaps, and so small a cell probably lacks the clusters that would narrow it.", "The structure is the supercell's average, in PbTe's symmetry, and the atoms lie up to 0.07 Å from its sites. A learned potential took the relaxation's first steps, and DFT finished it.", "The formation energy is relative to fcc Sr (ferromagnetic in r²SCAN+rVV10, unlike the real metal; the moments lower it by about 8 meV per atom), fcc Pb and trigonal Te."]}, "run_times": {"this_property": ["r²SCAN+rVV10 single point, 7 runs (2 atoms): from 5 s (5×5×5 k-mesh, spin-polarised) to 10 s (8×8×8 k-mesh) on 4 vCPUs, summing to 48 s.", "r²SCAN+rVV10 relaxation, 5 runs (2 atoms): from 6 s (5×5×5 k-mesh, 4 steps) to 11 s (5×5×5 k-mesh, 5 steps) on 4 vCPUs, summing to 39 s.", "r²SCAN+rVV10 relaxation (70 atoms, 2×2×2 k-mesh, 4 steps): 73 s on 16 vCPUs (AMD EPYC).", "r²SCAN+rVV10 single point with band energies, 7 runs (2 atoms): from 4 s (5×5×5 k-mesh, bands at 6 k-points) to 7 s (5×5×5 k-mesh, bands at 47 k-points) on 4 vCPUs, summing to 39 s.", "r²SCAN+rVV10 single point with band energies (70 atoms, 1 k-point, bands at 4 k-points): 31 s on 16 vCPUs (AMD EPYC).", "r²SCAN+rVV10+SOC single point with band energies, 4 runs (2 atoms): from 5 s (5×5×5 k-mesh, with a search for the band edges over many further k-points) to 10 s (5×5×5 k-mesh, bands at 9 k-points) on 4 vCPUs, summing to 31 s.", "r²SCAN+rVV10+SOC single point with band energies (70 atoms, 1 k-point, bands at 1 k-point): 98 s on 16 vCPUs (AMD EPYC).", "The learned potential PET-MAD, first guess at the structure, which DFT may not use (2 atoms): 15 s on 4 vCPUs (AMD EPYC).", "The learned potential PET-MAD, relaxations of the shaken end members, with the choice of their supercell (70 atoms): 42 s on 4 vCPUs (AMD EPYC).", "HSE06 single point with band energies, 4 runs (2 atoms, bands at 4 k-points): from 8 s (6×6×6 k-mesh) to 14 s (35 k-points) on 16 vCPUs (AMD EPYC), summing to 39 s.", "icet and the learned potential PET-MAD, search for a special quasirandom structure, and its relaxation to start DFT from (70 atoms): 32 s on 4 vCPUs (AMD EPYC).", "HSE06 single point with unfolded bands (70 atoms, 1 k-point, bands at 1 k-point): 14 min on 32 vCPUs (AMD EPYC).", "Together these used 8.6 vCPU-hours.", "Of these, the runs added for a random alloy's supercell (methods run: r²SCAN+rVV10, a learned potential, HSE06, r²SCAN+rVV10+SOC) used 8.5 vCPU-hours.", "A calculation may also rest on runs that weren't added for it.", "Its runs, timed or not, include those on its pure end members."]}}